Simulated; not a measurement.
{"formula": "Mg8Rh2Bi3", "space_group": "Cmmm", "property": "orbital make-up of the electronic states", "method": {"name": "r²SCAN, with Löwdin's projections of the states", "program": "our DFT code", "known_error": "In our tests on 61 crystals, our DFT code and VASP agreed within 0.05 eV on a centre and 1 point on a share nine times in ten, but another choice of orbitals often changes a share by 10 to 60% of itself, and typically moves a centre by 0.1 eV, or by 0.3 for an early metal's d and 0.7 for a metal's p."}, "notes": ["Our DFT code projects the states on free atoms' orbitals, made orthogonal by Löwdin's method, and our own script averages over energy, so counts and shares are approximate.", "A shell's centre is the mean energy of the middle 80% of its filled states, over all its element's atoms, and its marks are the means around their 10% and 90% points. Its count includes its share of the bonds, so a formally empty shell has one too.", "Energies are from the Fermi level, and states are counted down to −12 eV, or −17 for Bi 6s and Bi 6p. A shell may have gaps between its marks, so its centre is a mean and needn't be a level. Weight in a distant band can pull a mark far out, and the centre too.", "Densities of states are of both spins, and are converged to about 5%, except beside narrow peaks and in dips. Those at the Fermi level are averaged over about 0.1 eV, so beside a steep edge they take in its tail.", "The rest of the states lies in shells that aren't named, such as most elements' outer s, or in no orbital, as between the atoms. Most metals' empty p shells aren't projected on, so their neighbours' counts and shares take in part of that weight.", "These states are calculated without spin–orbit coupling, which would split Bi 6p."], "structure": {"cell": {"a": 9.13, "b": 13.88, "c": 4.724}, "sites": [["Mg", "4i", 0, 0.1822, 0], ["Mg", "4i", 0, 0.3775, 0], ["Mg", "8q", 0.2128, 0.1483, 0.5], ["Rh", "4j", 0, 0.2878, 0.5], ["Bi", "2c", 0.5, 0, 0.5], ["Bi", "4g", 0.1773, 0, 0]], "relaxed_in": "r²SCAN", "starting_structure": "a calculated one from the Alexandria database"}, "values": {"filled_shells": {"Rh 4d": {"electrons_per_atom": 9.1, "centre_eV": -1.95, "lower_mark_eV": -2.9, "upper_mark_eV": -1.2}, "Bi 6s": {"electrons_per_atom": 1.9, "centre_eV": -11.18, "lower_mark_eV": -12.2, "upper_mark_eV": -6.9}, "Bi 6p": {"electrons_per_atom": 4.3, "centre_eV": -2.81, "lower_mark_eV": -5.1, "upper_mark_eV": -0.6}}, "states_at_the_fermi_level_per_eV_per_atom": 0.3, "mean_states_per_eV_per_atom_in_ranges_from_the_fermi_level": {"−1.5 to 0 eV": 0.52, "−0.3 to 0 eV": 0.31, "0 to 0.3 eV": 0.29, "0 to 1.5 eV": 0.31}, "shares_at_the_fermi_level_percent": {"Bi 6p": 49, "Rh 4d": 12, "Bi 6s": 1, "the rest": 38}, "states_at_the_fermi_level_per_eV_per_atom_of_its_element": {"Rh 4d": 0.23, "Bi 6s": 0.016, "Bi 6p": 0.62}}, "ground_state": {"method": "r²SCAN", "program": "our DFT code", "energy_above_hull_meV_per_atom": 139, "magnetic_order": "none"}, "notes_on_the_results": {"notes": ["Within 1.5 eV of the Fermi level the density of states, per eV and atom and averaged over about 0.1 eV, is highest (1.17) at the lower end of that range. Within 1.5 eV of the Fermi level it is lowest (0.23) at +0.70 eV."]}, "run_times": {"this_property": ["Our DFT code, r²SCAN single point with density of states (13 atoms, 200 k-points, 1,134-point k-mesh for the density of states): 47 s on 16 vCPUs (Intel Xeon)."]}}